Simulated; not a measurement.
{"formula": "La2Ni3RuP4", "space_group": "P-4m2", "property": "magnetic ground state among collinear orders", "method": {"name": "r²SCAN", "program": "dft", "known_error": "On metals of V to Ni other than oxides and halides in our tests, it told rightly whether a magnet has a net moment or is an antiferromagnet in 82 of 96, made strong magnets' net moments 14% too large on average, and gave moments to 13 of 22 that have no magnetic order. Its competing phases and elements may have used any of our builds. Put on one zero, their energies agreed within 0.13 meV per atom in nine of ten, but about one magnetic run in fifty ended in another state."}, "notes": ["The moments are spins alone, and a site's is that within a sphere whose radius is about 0.4 of its atom's shortest bond.", "A label such as Ni1 counts that element's sites, in the structure's order.", "The polarisation is averaged over about 0.1 eV.", "Moments that are too large can reverse the polarisation's sign, as they do in iron.", "In our tests r²SCAN made most magnetic metals' net moments too large, a few by over half. A weak moment can be several times too large, and even a large one may not be real."], "caution": "Some of these results are doubtful; see the notes after them.", "values": {"magnetic_order": "ferromagnetic", "kind_of_order_is_decided_in_this_method": false, "net_moment_μB_per_formula_unit": 0.63, "magnetisation_T": 0.047, "site_moments_μB": {"Ni1": 0.39, "Ru": 0.29}, "spin_polarisation_at_fermi_level_percent": 13, "list_of_orders": [{"order": "parallel spins", "energy_meV_per_magnetic_atom": 0}, {"order": "spins opposed in none of the Ni1–Ni1 pairs at 4.09 Å and all at 9.43 Å", "energy_meV_per_magnetic_atom": 0.3}, {"order": "spins opposed in all of the Ni1–Ni1 pairs at 4.09 Å and none at 9.43 Å (no moment on Ru)", "energy_meV_per_magnetic_atom": 3.5}, {"order": "spins opposed in all of the Ni1–Ni1 pairs at 4.09 Å and all at 9.43 Å (no moment on Ru)", "energy_meV_per_magnetic_atom": 4.6}]}, "structure": {"cell": {"a": 4.085, "c": 9.446}, "sites": [["La", "2g", 0, 0.5, 0.2594], ["Ni", "1a", 0, 0, 0], ["Ni", "2g", 0, 0.5, 0.6081], ["Ru", "1b", 0.5, 0.5, 0], ["P", "1c", 0.5, 0.5, 0.5], ["P", "1d", 0, 0, 0.5], ["P", "2g", 0, 0.5, 0.8669]], "relaxed_in": "r²SCAN", "starting_structure": "a calculated one from the Alexandria database"}, "ground_state": {"method": "r²SCAN", "program": "dft", "energy_above_hull_meV_per_atom": 61}, "notes_on_the_results": {"notes": ["By their coarse meshes of k-points, the list's energies can be several meV off.", "The magnetic order is undecided, since the lowest states are too close to rank with confidence. One of them has opposed spins and no net moment, and the values are for another. DFT often gives a metal weak moments that the real one lacks, so this one's may not be real.", "This is the lowest state found from ten collinear starts. The list's distances and energies, per magnetic atom, are from rougher runs with fewer k-points, on the structure relaxed from parallel spins. With the two compared states relaxed and with the full k-points, the best other state lies 0.1 meV per magnetic atom higher. The list leaves out the state without moments, which lies at +17.8. The atoms that count as magnetic here are 1/3 of the Ni and all of the Ru."]}}